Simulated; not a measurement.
{"material": "HfO2, as a (101) film at -2% biaxial strain", "series": ["HfO2, in a cell of 32 formula units, as a film at -2% strain: the film's plane changes", "Fluorite oxides, in a cell of 32 formula units, as a (101) film at -2% strain: the host changes", "HfO2, in a cell of 32 formula units, as a (101) film: the strain changes"], "method": "Plane-wave PAW DFT in our DFT code, with static nuclei, in a neutral periodic cell of 32 formula units, Hf32O64. Structures were searched with the learned potential PET-MAD, which also proposed the steps, and relaxed on r²SCAN+rVV10's forces at the k-point (¼, ¼, ¼). Values in r²SCAN, PBEsol and LDA are each relaxed again in that functional, on its own lattice, and HSE06's are single points on the r²SCAN+rVV10 structures. Energies, gaps and charges are taken on four k-points that include Γ, after a search for lower electronic states, which also tries spin in the main method, and in the others if the gap is narrow. A gap is between the last filled and the first empty level there, a defect's included. The smooth cutoff is centred at 570 eV, or 510 eV in HSE06. The film is a bulk cell with no surfaces, whose plane is held at this strain from the same composition's stress-free polar phase (positive is tensile). It can stretch and shear out of that plane. The polar phase's long axis is a, its polar and spacer layers alternate along b, and its polar axis is c. Space groups are those of the pure oxides. Each phase was tested for a plateau by relaxing its atoms further, towards 0.001 eV/Å, and then its cell if they moved, and any fall of over 0.5 meV per formula unit was kept. Coordinations are Hoppe's effective ones, with their weighted bond lengths. Each rival phase is clamped to the same plane, in the lowest of the orientations that fit it best. The polar phase has the film's named orientation, and is listed again in its own lowest one, which is the fair match for its rivals. Lattices are in the first one's axes. The other methods keep the main one's orientations, which needn't be their lowest, as the functionals differ in how far they favour a denser one. A phase that wasn't found may last in an orientation that fits less well. Two cells' levels are lined up by the mean electrostatic potential at their O atoms. There is no vibrational, surface or interface energy.", "known_errors": ["The checks against measurements give mean differences, for r²SCAN+rVV10 unless another method is named. Our marks were set beforehand. A value's is in brackets, and changes between compositions or stresses have to be within 50% of their size, with 80% going the right way.", "The polar phase's lattice constants, against measured ones of HfO2 with Ce, Y or Zr and of ZrO2: 0.6% off on 16 values (mark 1%). This met our marks.", "The HSE06 gap, against a film of Hf0.5Zr0.5O2: 6% too high on 1 value (mark 10%). This met our marks.", "The tetragonal phase's energy over the monoclinic's at 0 K, against the heats of that change in hot HfO2 and ZrO2: 28% too high on 2 values (mark 30%); the change is 98% off. This missed our marks.", "Whether the dopants with which one lab found a high remanent polarisation (Y, La, Sr, Ba, Nd, Sm and Er) favour polar over monoclinic HfO2, at 6.25%, more than those with a low one (Al, Ga, In, Mg, Co and Ni): 42 of 42 pairs go the right way. This met our marks. The order within either group wasn't tested.", "Which way HfO2's phases move with more Y, Sr, Ba, Mg or Ce, against experiment: 5 of 6 go the right way. This met our marks. The wrong one is Mg's.", "Other dopants weren't checked, nor the effects of vacancies or strain.", "VASP's r²SCAN+rVV10 differs by 6% on 23 energies (of 36 meV per formula unit on average).", "In undoped crystals, on 33 energies (of 47 meV per formula unit on average), the differences from the RPA are 6% for r²SCAN+rVV10, 33% for r²SCAN, 13% for PBEsol, 35% for LDA and 50% for HSE06.", "A doped cell's stress-free phases are searched twice, the second time harder. So a lower form may remain.", "Another quasi-random arrangement of the dopants changed 84 energies between phases by 24% on average, and 28 meV per formula unit at most."], "doubts": ["Some of these results are doubtful; see the notes after them."], "energy_over_the_polar_phase_meV_per_formula_unit": {"monoclinic (P2₁/c)": {"r²SCAN+rVV10": 28.4, "r²SCAN": 6.2, "PBEsol": 19.9, "LDA": 41.7, "HSE06": -15.9, "methods_agree_on_the_sign": "no"}, "antipolar orthorhombic (Pbca)": {"r²SCAN+rVV10": -29.2, "r²SCAN": -25.4, "PBEsol": -25.6, "LDA": -27.7, "HSE06": -24.3, "methods_agree_on_the_sign": "yes"}, "tetragonal (P4₂/nmc)": {"r²SCAN+rVV10": 83.3, "r²SCAN": 83.8, "PBEsol": 76.3, "LDA": 69.4, "HSE06": 74.7, "methods_agree_on_the_sign": "yes"}, "best-oriented polar": {"r²SCAN+rVV10": 0.0, "r²SCAN": 0.0, "PBEsol": 0.0, "LDA": 0.0, "HSE06": 0.0, "methods_agree_on_the_sign": "too close to tell"}}, "lowest_of_these": {"r²SCAN+rVV10": "antipolar", "r²SCAN": "antipolar", "PBEsol": "antipolar", "LDA": "antipolar", "HSE06": "antipolar"}, "changes": {"from": "HfO2, as a (101) film at 0% biaxial strain", "the monoclinic (P2₁/c) phase's energy over that of the polar phase in the film's named orientation, in meV per formula unit": {"r²SCAN+rVV10": -43.1, "r²SCAN": -36.2, "PBEsol": -44.9, "LDA": -55.5, "HSE06": -41.3, "methods_agree_on_the_sign": "yes", "note": "In the other case a cell that this rests on has partly collapsed towards another phase or variant."}, "the antipolar orthorhombic (Pbca) phase's energy over that of the polar phase in the film's named orientation, in meV per formula unit": {"r²SCAN+rVV10": -10.6, "r²SCAN": -10.4, "PBEsol": -9.9, "LDA": -10.2, "HSE06": -10.1, "methods_agree_on_the_sign": "yes"}, "the tetragonal (P4₂/nmc) phase's energy over that of the polar phase in the film's named orientation, in meV per formula unit": {"r²SCAN+rVV10": 0.4, "r²SCAN": -0.4, "PBEsol": -0.5, "LDA": -0.7, "HSE06": -5.0, "methods_agree_on_the_sign": "too close to tell"}, "the best-oriented polar phase's energy over that of the polar phase in the film's named orientation, in meV per formula unit": {"r²SCAN+rVV10": 0.0, "r²SCAN": 0.0, "PBEsol": 0.0, "LDA": 0.0, "HSE06": 0.0, "methods_agree_on_the_sign": "too close to tell"}, "the polar phase's gap, in eV": {"r²SCAN+rVV10": 0.02, "r²SCAN": 0.01, "PBEsol": 0.0, "LDA": 0.0, "HSE06": 0.02, "methods_agree_on_the_sign": "too close to tell"}, "the polar phase's last filled and first empty levels, in eV": {"HSE06": [-0.04, -0.02]}}, "phases": {"polar orthorhombic (Pca2₁)": {"search": "PET-MAD relaxed 1 start, of which 1 kept this phase, and r²SCAN+rVV10 refined 1.", "r²SCAN+rVV10": {"a_b_c_A": [5.229, 4.918, 5.036], "angles_deg": [90.0, 87.8, 90.0], "volume_per_cation_site_A3": 32.35, "by_element": {"Hf": {"coordination": 6.8, "bond_A": 2.117, "bader_charge_e": 2.73}, "O": {"coordination": 3.4, "bond_A": 2.116, "bader_charge_e": -1.36}}, "mean_anion_shifts_from_fluorite_A": {"tetragonal_along_a": 0.352, "polar_along_c": 0.299, "antipolar_along_c": 0.303}, "mean_stress_in_the_plane_GPa": -8.8}, "r²SCAN": {"a_b_c_A": [5.244, 4.929, 5.054], "angles_deg": [90.0, 87.8, 90.0]}, "PBEsol": {"a_b_c_A": [5.227, 4.917, 5.035], "angles_deg": [90.0, 87.8, 90.0]}, "LDA": {"a_b_c_A": [5.182, 4.878, 4.989], "angles_deg": [90.0, 87.8, 90.0]}, "gap_eV": {"r²SCAN+rVV10": 4.99, "r²SCAN": 4.99, "PBEsol": 4.38, "LDA": 4.37, "HSE06": 6.16}}, "monoclinic (P2₁/c)": {"search": "PET-MAD relaxed 2 starts, of which 2 kept this phase, and r²SCAN+rVV10 refined 2.", "r²SCAN+rVV10": {"a_b_c_A": [5.176, 4.918, 5.47], "angles_deg": [90.0, 83.9, 90.0], "volume_per_cation_site_A3": 34.62, "by_element": {"Hf": {"coordination": 6.2, "bond_A": 2.103, "bader_charge_e": 2.73}, "O": {"coordination": 3.1, "bond_A": 2.107, "bader_charge_e": -1.36}}, "mean_stress_in_the_plane_GPa": -1.2}, "r²SCAN": {"a_b_c_A": [5.187, 4.929, 5.493], "angles_deg": [90.0, 83.9, 90.0]}, "PBEsol": {"a_b_c_A": [5.177, 4.917, 5.47], "angles_deg": [90.0, 83.9, 90.0]}, "LDA": {"a_b_c_A": [5.139, 4.878, 5.414], "angles_deg": [90.0, 83.9, 90.0]}, "gap_eV": {"r²SCAN+rVV10": 5.13, "r²SCAN": 5.14, "PBEsol": 4.49, "LDA": 4.46, "HSE06": 6.3}, "last_filled_and_first_empty_levels'_shifts_from_the_polar_phase_eV": {"HSE06": [-0.1, 0.04]}}, "antipolar orthorhombic (Pbca)": {"search": "PET-MAD relaxed 4 starts, of which 4 kept this phase, and r²SCAN+rVV10 refined 2.", "r²SCAN+rVV10": {"a_b_c_A": [5.212, 4.918, 5.033], "angles_deg": [90.0, 88.0, 90.0], "volume_per_cation_site_A3": 32.24, "by_element": {"Hf": {"coordination": 6.8, "bond_A": 2.121, "bader_charge_e": 2.73}, "O": {"coordination": 3.4, "bond_A": 2.119, "bader_charge_e": -1.36}}, "mean_stress_in_the_plane_GPa": -7.5}, "r²SCAN": {"a_b_c_A": [5.224, 4.929, 5.05], "angles_deg": [90.0, 88.1, 90.0]}, "PBEsol": {"a_b_c_A": [5.211, 4.917, 5.032], "angles_deg": [90.0, 88.0, 90.0]}, "LDA": {"a_b_c_A": [5.17, 4.878, 4.986], "angles_deg": [90.0, 88.0, 90.0]}, "gap_eV": {"r²SCAN+rVV10": 4.9, "r²SCAN": 4.89, "PBEsol": 4.28, "LDA": 4.27, "HSE06": 6.06}, "last_filled_and_first_empty_levels'_shifts_from_the_polar_phase_eV": {"HSE06": [-0.1, -0.19]}}, "tetragonal (P4₂/nmc)": {"search": "PET-MAD relaxed 2 starts, of which 2 kept this phase, and r²SCAN+rVV10 refined 2.", "r²SCAN+rVV10": {"a_b_c_A": [5.198, 4.918, 5.074], "angles_deg": [90.0, 87.8, 90.0], "volume_per_cation_site_A3": 32.41, "by_element": {"Hf": {"coordination": 6.6, "bond_A": 2.123, "bader_charge_e": 2.73}, "O": {"coordination": 3.3, "bond_A": 2.123, "bader_charge_e": -1.37}}, "mean_stress_in_the_plane_GPa": -7.7}, "r²SCAN": {"a_b_c_A": [5.227, 4.929, 5.089], "angles_deg": [90.0, 87.6, 90.0]}, "PBEsol": {"a_b_c_A": [5.19, 4.917, 5.073], "angles_deg": [90.0, 87.8, 90.0]}, "LDA": {"a_b_c_A": [5.119, 4.878, 5.028], "angles_deg": [90.0, 88.1, 90.0]}, "gap_eV": {"r²SCAN+rVV10": 5.19, "r²SCAN": 5.24, "PBEsol": 4.54, "LDA": 4.42, "HSE06": 6.35}, "last_filled_and_first_empty_levels'_shifts_from_the_polar_phase_eV": {"HSE06": [-0.07, 0.13]}}, "non-polar orthorhombic (Pbcn)": {"search": "PET-MAD relaxed 2 starts, of which 0 kept this phase, and r²SCAN+rVV10 refined 1.", "not_found": "In r²SCAN+rVV10 it relaxed to a structure nearer to the monoclinic phase. It ended 0.19 Å rms from the pure monoclinic phase, with 0 atoms over 0.7 Å from its sites, and 43% of the way to the Pbcn phase. That end lies at +28.4 meV per formula unit from the polar phase."}, "best-oriented polar": {"search": "PET-MAD relaxed 4 starts, of which 4 kept this phase, and r²SCAN+rVV10 refined 4.", "r²SCAN+rVV10": {"a_b_c_A": [5.229, 4.918, 5.036], "angles_deg": [90.0, 87.8, 90.0], "volume_per_cation_site_A3": 32.35, "by_element": {"Hf": {"coordination": 6.8, "bond_A": 2.117, "bader_charge_e": 2.73}, "O": {"coordination": 3.4, "bond_A": 2.116, "bader_charge_e": -1.36}}, "mean_stress_in_the_plane_GPa": -8.8}, "r²SCAN": {"a_b_c_A": [5.244, 4.929, 5.054], "angles_deg": [90.0, 87.8, 90.0]}, "PBEsol": {"a_b_c_A": [5.227, 4.917, 5.035], "angles_deg": [90.0, 87.8, 90.0]}, "LDA": {"a_b_c_A": [5.182, 4.878, 4.989], "angles_deg": [90.0, 87.8, 90.0]}, "gap_eV": {"r²SCAN+rVV10": 4.99, "r²SCAN": 4.99, "PBEsol": 4.38, "LDA": 4.37, "HSE06": 6.16}, "last_filled_and_first_empty_levels'_shifts_from_the_polar_phase_eV": {"HSE06": [0.0, 0.0]}}}, "r²SCAN+rVV10_structure_of_the_polar_phase": {"cell_A": [[10.456, 0.0, 0.185], [0.0, 9.836, 0.0], [0.203, 0.0, 10.07]], "fractional_positions": {"Hf": "0.0170 0.0089 0.0003; 0.0170 0.0089 0.5003; 0.9830 0.2396 0.2496; 0.9830 0.2396 0.7496; 0.0170 0.5089 0.0003; 0.0170 0.5089 0.5003; 0.9830 0.7396 0.2496; 0.9830 0.7396 0.7497; 0.2330 0.0104 0.2496; 0.2329 0.0104 0.7497; 0.2670 0.2412 0.0004; 0.2670 0.2412 0.5004; 0.2329 0.5103 0.2497; 0.2330 0.5104 0.7497; 0.2670 0.7412 0.0004; 0.2670 0.7412 0.5004; 0.5170 0.0089 0.0003; 0.5170 0.0089 0.5003; 0.4830 0.2396 0.2497; 0.4830 0.2396 0.7497; 0.5170 0.5089 0.0003; 0.5170 0.5089 0.5003; 0.4830 0.7396 0.2496; 0.4830 0.7396 0.7496; 0.7330 0.0104 0.2496; 0.7330 0.0104 0.7496; 0.7670 0.2412 0.0004; 0.7670 0.2412 0.5004; 0.7330 0.5104 0.2496; 0.7330 0.5104 0.7497; 0.7670 0.7412 0.0004; 0.7670 0.7412 0.5004", "O": "0.1308 0.1466 0.1245; 0.1179 0.1482 0.3747; 0.1308 0.1466 0.6245; 0.1179 0.1482 0.8747; 0.0649 0.4137 0.1850; 0.1864 0.4126 0.4344; 0.0650 0.4137 0.6850; 0.1864 0.4126 0.9344; 0.1308 0.6466 0.1245; 0.1179 0.6482 0.3747; 0.1308 0.6466 0.6245; 0.1179 0.6482 0.8747; 0.0649 0.9137 0.1850; 0.1864 0.9126 0.4344; 0.0649 0.9137 0.6850; 0.1865 0.9126 0.9344; 0.3808 0.1034 0.1245; 0.3678 0.1018 0.3747; 0.3808 0.1034 0.6245; 0.3678 0.1018 0.8747; 0.3150 0.3363 0.1852; 0.4365 0.3373 0.4344; 0.3150 0.3363 0.6852; 0.4365 0.3373 0.9344; 0.3808 0.6034 0.1245; 0.3678 0.6018 0.3747; 0.3808 0.6034 0.6245; 0.3678 0.6018 0.8747; 0.3150 0.8363 0.1852; 0.4365 0.8373 0.4344; 0.3150 0.8364 0.6852; 0.4365 0.8373 0.9344; 0.6308 0.1466 0.1245; 0.6179 0.1482 0.3747; 0.6308 0.1466 0.6245; 0.6179 0.1482 0.8747; 0.5649 0.4137 0.1850; 0.6865 0.4126 0.4344; 0.5649 0.4137 0.6850; 0.6864 0.4126 0.9344; 0.6308 0.6466 0.1245; 0.6179 0.6482 0.3747; 0.6308 0.6466 0.6245; 0.6179 0.6482 0.8747; 0.5649 0.9137 0.1850; 0.6864 0.9126 0.4344; 0.5649 0.9137 0.6850; 0.6865 0.9126 0.9344; 0.8808 0.1034 0.1245; 0.8678 0.1018 0.3747; 0.8808 0.1034 0.6245; 0.8678 0.1018 0.8747; 0.8150 0.3363 0.1852; 0.9365 0.3373 0.4344; 0.8150 0.3363 0.6852; 0.9365 0.3373 0.9344; 0.8808 0.6034 0.1245; 0.8678 0.6018 0.3747; 0.8808 0.6034 0.6245; 0.8678 0.6018 0.8747; 0.8150 0.8363 0.1852; 0.9365 0.8373 0.4344; 0.8150 0.8363 0.6852; 0.9365 0.8373 0.9344"}}, "notes_on_the_results": {"doubts": ["The cell that is listed as the monoclinic phase is strongly distorted, and lies 33% of the way to the tetragonal phase."]}, "run_times": ["one phase's search with PET-MAD, and its r²SCAN+rVV10 relaxations in our DFT code, 5 runs (96 atoms): 79 to 106 s each on 4 vCPUs (AMD EPYC).", "tighter r²SCAN+rVV10 relaxations of the phases in our DFT code, 6 runs (96 atoms): 50 to 193 s each on 8 vCPUs (AMD EPYC, Intel Xeon).", "one phase's r²SCAN+rVV10 relaxations in our DFT code as a clamped film, with starts and steps from PET-MAD, 6 runs (96 atoms): 131 to 452 s each on 8 vCPUs (AMD EPYC, Intel Xeon).", "r²SCAN+rVV10 single points in our DFT code, with a search for lower electronic states and Bader charges (96 atoms): 2,825 s on 8 vCPUs (AMD EPYC).", "the phases, bands and saddle relaxed again in r²SCAN, in our DFT code, with steps from PET-MAD (96 atoms): 7,118 s on 8 vCPUs (Intel Xeon).", "tighter r²SCAN relaxations of the phases in our DFT code (96 atoms): 201 s on 8 vCPUs (AMD EPYC).", "r²SCAN single points in our DFT code, with a search for lower electronic states (96 atoms): 1,146 s on 8 vCPUs (AMD EPYC 9755).", "the phases, bands and saddle relaxed again in PBEsol, in our DFT code, with steps from PET-MAD (96 atoms): 1,677 s on 8 vCPUs (Intel Xeon).", "tighter PBEsol relaxations of the phases in our DFT code (96 atoms): 221 s on 8 vCPUs (Intel Xeon).", "PBEsol single points in our DFT code, with a search for lower electronic states (96 atoms): 150 s on 8 vCPUs (AMD EPYC).", "the phases, bands and saddle relaxed again in LDA, in our DFT code, with steps from PET-MAD (96 atoms): 3,205 s on 8 vCPUs (Intel Xeon).", "tighter LDA relaxations of the phases in our DFT code (96 atoms): 180 s on 8 vCPUs (Intel Xeon).", "LDA single points in our DFT code, with a search for lower electronic states (96 atoms): 167 s on 8 vCPUs (AMD EPYC).", "HSE06 single points in our DFT code, with a search for lower electronic states (96 atoms): 7,981 s on 16 vCPUs (Intel Xeon).", "HSE06 single points in our DFT code, with a search for lower electronic states (96 atoms): 90 s on one H100."]}